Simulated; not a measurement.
{"material": "amorphous La₀.₉Ca₀.₁O₁.₄₅ on GaN", "family": "amorphous insulators on GaN and silicon carbide", "design": {"channel": "GaN", "host": "La", "guest": "Ca", "share": 0.1, "nitrogen": 0}, "what": "one cell of amorphous La₀.₉Ca₀.₁O₁.₄₅", "formula": "Ca4La34O55", "method": "Quenched from the melt with the learned potential PET-MAD, which also gave the vibrations, and relaxed with its cell in r²SCAN (our DFT code). The gap with vibrations is from one snapshot, so its difference from the gap at rest is noisy. A gap is at Γ. It passes over one filled level for every 20 anions, and up to as many empty ones that are spread over fewer than ten atoms. The optical permittivity is from r²SCAN in VASP.", "check_against_measurements": {"summary": "Barriers for holes were compared with 18 photoemission values from three groups, mostly of simple oxides on GaN. A change of insulator within one group's values was 0.63 eV off, against 1.03 eV for predicting no change, but among the metal oxides alone it was hardly better than predicting no change. Barriers for electrons failed the same check (1.6 eV off, no better than no change), and oxynitrides, the interface's own dipole and the other properties are unchecked.", "properties": {"barrier for holes": {"bar": "missed, with an error in a change of 0.63 eV, where 0.5 was allowed and predicting no change gives 1.03", "least_change_taken_as_resolved": "0.65 eV"}}, "failed": {"barrier for electrons": "an error in a change of 1.63 eV, against a bar of 0.50 and 1.60 for predicting no change"}}, "known_limit": "Against 12 measured cases on GaN and SiC, ten of this method's conduction edges were within about 0.8 eV, as often high as low. MgO's was about 3 eV too low, and that of an oxide of Al and Ti 1.5 eV too high. So a change in the barrier for electrons between insulators was no better than predicting none.", "caveats": ["By our own rule, a cell is partly crystallised if its cations' strongest Bragg peak is over half a perfect crystal's. Glassy ones have 0.15 to 0.4 of it, and some lie between.", "The hybrid's gaps of these glasses can miss those of real films by about 2 eV either way. Silica's is 9.9 eV against a measured 8.9 (Afanas'ev and Stesmans, 2000), and MgO's barriers on GaN are 2.3 eV for holes and 0.1 for electrons, against a measured 1.2 and 2.8 (Supardan and colleagues, 2019)."], "quench_ps": 13.8, "partly_crystallised": true, "density_g_cm3": 5.643, "optical_permittivity_zz": 4.03, "gap_ev": {"r2scan": 3.477, "hse06": 4.463, "dielectric_dependent_pbe0": 5.185, "dielectric_dependent_pbe0_with_vibrations": 4.77}, "cations": {"Ca": {"anions_around": 5.5, "median_bond_angstrom": 2.346}, "La": {"anions_around": 6.0, "median_bond_angstrom": 2.444}}, "largest_force_left_ev_angstrom": 0.05, "structure_from_learned_potential": {"lattice_angstrom": [[11.815, 0.0, 0.0], [0.0, 11.815, 0.0], [0.0, 0.0, 11.815]], "sites_fractional": [["La", 0.9594, 0.08, 0.5024], ["La", 0.2509, 0.5274, 0.3487], ["O", 0.35, 0.6969, 0.9607], ["Ca", 0.5249, 0.3047, 0.8772], ["O", 0.6178, 0.7998, 0.4245], ["O", 0.6694, 0.3147, 0.1294], ["O", 0.9109, 0.9459, 0.3375], ["La", 0.4277, 0.7512, 0.4843], ["O", 0.1583, 0.826, 0.8123], ["La", 0.4401, 0.1398, 0.6591], ["O", 0.5702, 0.9106, 0.8954], ["O", 0.8111, 0.8631, 0.7866], ["La", 0.4924, 0.5931, 0.8048], ["La", 0.7525, 0.8081, 0.592], ["O", 0.3647, 0.3411, 0.3276], ["O", 0.0674, 0.6082, 0.3277], ["O", 0.6027, 0.4359, 0.7468], ["O", 0.1087, 0.3659, 0.8511], ["O", 0.9375, 0.4371, 0.1084], ["O", 0.3641, 0.0362, 0.484], ["Ca", 0.1849, 0.7841, 0.0041], ["O", 0.4589, 0.4552, 0.9721], ["La", 0.6699, 0.5877, 0.3708], ["O", 0.4529, 0.1882, 0.0329], ["La", 0.8174, 0.2243, 0.0154], ["O", 0.3235, 0.0181, 0.7536], ["La", 0.0255, 0.7889, 0.4159], ["O", 0.6819, 0.4095, 0.4297], ["O", 0.8334, 0.6063, 0.9293], ["La", 0.2609, 0.4983, 0.9749], ["Ca", 0.4889, 0.3776, 0.4627], ["La", 0.2384, 0.2128, 0.4196], ["La", 0.463, 0.6889, 0.1275], ["La", 0.2782, 0.1521, 0.9667], ["O", 0.3184, 0.544, 0.1704], ["O", 0.8387, 0.3538, 0.8726], ["La", 0.5523, 0.0068, 0.4305], ["O", 0.0984, 0.6163, 0.0034], ["O", 0.6048, 0.1943, 0.7432], ["La", 0.9936, 0.9353, 0.7922], ["La", 0.2128, 0.9552, 0.5971], ["La", 0.7113, 0.5061, 0.0717], ["O", 0.0747, 0.0704, 0.6816], ["O", 0.5665, 0.5357, 0.2061], ["O", 0.3016, 0.5314, 0.774], ["La", 0.7309, 0.2329, 0.3045], ["O", 0.0926, 0.268, 0.5595], ["O", 0.7812, 0.6307, 0.2079], ["O", 0.2173, 0.7706, 0.5057], ["O", 0.8396, 0.7131, 0.4338], ["O", 0.4445, 0.5689, 0.4438], ["La", 0.7346, 0.7849, 0.9605], ["La", 0.5526, 0.0152, 0.0797], ["La", 0.2327, 0.3671, 0.6921], ["O", 0.6008, 0.6428, 0.966], ["O", 0.1166, 0.8398, 0.1865], ["O", 0.8777, 0.8336, 0.1016], ["O", 0.9799, 0.8736, 0.5899], ["O", 0.5911, 0.1959, 0.4704], ["La", 0.9758, 0.6415, 0.1582], ["La", 0.9801, 0.2392, 0.7604], ["La", 0.198, 0.6699, 0.6818], ["La", 0.3903, 0.8664, 0.85], ["La", 0.0744, 0.2978, 0.1652], ["O", 0.9047, 0.1813, 0.189], ["O", 0.335, 0.9505, 0.042], ["O", 0.1373, 0.0262, 0.4212], ["O", 0.6168, 0.8298, 0.126], ["O", 0.1544, 0.1049, 0.1597], ["O", 0.248, 0.3199, 0.0689], ["O", 0.7064, 0.0756, 0.9835], ["O", 0.1496, 0.5136, 0.5652], ["La", 0.6962, 0.0295, 0.7879], ["La", 0.773, 0.5226, 0.7572], ["Ca", 0.9783, 0.4817, 0.931], ["La", 0.9928, 0.4192, 0.4806], ["O", 0.3941, 0.8141, 0.2917], ["O", 0.3553, 0.2521, 0.8074], ["O", 0.9649, 0.1032, 0.9189], ["O", 0.8371, 0.1278, 0.6661], ["O", 0.8635, 0.2433, 0.4454], ["O", 0.6543, 0.0423, 0.2642], ["La", 0.9808, 0.9977, 0.1545], ["La", 0.2621, 0.9477, 0.2455], ["O", 0.3831, 0.744, 0.6858], ["La", 0.7517, 0.8411, 0.2679], ["O", 0.3535, 0.2854, 0.5601], ["La", 0.7212, 0.2804, 0.6007], ["La", 0.4467, 0.3642, 0.1507], ["O", 0.6101, 0.9636, 0.6125], ["O", 0.8827, 0.4051, 0.6421], ["O", 0.6628, 0.6673, 0.6802], ["O", 0.1255, 0.3596, 0.3375]]}, "structure_after_r2scan": {"lattice_angstrom": [[12.106, 0.596, 0.407], [0.596, 11.863, -0.111], [0.407, -0.111, 11.852]], "sites_fractional": [["La", 0.9633, 0.0514, 0.4664], ["La", 0.232, 0.5189, 0.336], ["O", 0.4007, 0.736, 0.93], ["Ca", 0.5313, 0.2877, 0.901], ["O", 0.6381, 0.7913, 0.4323], ["O", 0.6708, 0.3346, 0.1631], ["O", 0.9289, 0.896, 0.3286], ["La", 0.4437, 0.7324, 0.4184], ["O", 0.156, 0.8106, 0.757], ["La", 0.4367, 0.1571, 0.6782], ["O", 0.5876, 0.9377, 0.9083], ["O", 0.8114, 0.8528, 0.7926], ["La", 0.5016, 0.5727, 0.8307], ["La", 0.739, 0.7951, 0.6199], ["O", 0.3714, 0.3441, 0.3347], ["O", 0.0782, 0.6327, 0.285], ["O", 0.64, 0.4324, 0.7579], ["O", 0.1101, 0.3127, 0.8433], ["O", 0.9069, 0.3773, 0.1301], ["O", 0.3699, 0.0588, 0.5003], ["Ca", 0.2129, 0.7344, 0.9197], ["O", 0.4692, 0.4562, 0.9799], ["La", 0.7112, 0.5874, 0.3978], ["O", 0.428, 0.2274, 0.0601], ["La", 0.8061, 0.2352, 0.0228], ["O", 0.3363, 0.0206, 0.7696], ["La", 0.0062, 0.74, 0.4418], ["O", 0.6672, 0.4078, 0.4406], ["O", 0.868, 0.5917, 0.9754], ["La", 0.2728, 0.4581, 0.9975], ["Ca", 0.4753, 0.3911, 0.4717], ["La", 0.2447, 0.2251, 0.4376], ["La", 0.4705, 0.6971, 0.116], ["La", 0.267, 0.1603, 0.9825], ["O", 0.3347, 0.5391, 0.1654], ["O", 0.8621, 0.3551, 0.8868], ["La", 0.5571, 0.0102, 0.4563], ["O", 0.1197, 0.5842, 0.9876], ["O", 0.5992, 0.1994, 0.74], ["La", 0.9839, 0.9141, 0.7458], ["La", 0.2445, 0.9492, 0.6022], ["La", 0.7474, 0.5196, 0.1163], ["O", 0.0689, 0.0481, 0.6347], ["O", 0.5697, 0.5925, 0.2582], ["O", 0.2999, 0.5571, 0.7921], ["La", 0.729, 0.225, 0.3181], ["O", 0.1087, 0.2986, 0.5893], ["O", 0.816, 0.6474, 0.244], ["O", 0.1778, 0.8027, 0.495], ["O", 0.848, 0.6298, 0.5208], ["O", 0.3731, 0.5696, 0.4738], ["La", 0.7227, 0.7748, 0.9523], ["La", 0.5395, 0.0332, 0.0864], ["La", 0.2257, 0.3868, 0.7171], ["O", 0.6295, 0.6095, 0.9867], ["O", 0.1165, 0.835, 0.0766], ["O", 0.8574, 0.8398, 0.0767], ["O", 0.911, 0.8788, 0.5751], ["O", 0.5962, 0.19, 0.4856], ["La", 0.9965, 0.6826, 0.1209], ["La", 0.9818, 0.2258, 0.7392], ["La", 0.2424, 0.6621, 0.6266], ["La", 0.4665, 0.8667, 0.789], ["La", 0.0385, 0.2497, 0.2164], ["O", 0.8777, 0.1353, 0.1746], ["O", 0.3529, 0.0054, 0.0891], ["O", 0.1355, 0.0843, 0.3578], ["O", 0.6127, 0.8337, 0.1242], ["O", 0.1215, 0.0896, 0.1021], ["O", 0.167, 0.3249, 0.0769], ["O", 0.657, 0.1486, 0.9708], ["O", 0.115, 0.5593, 0.5355], ["La", 0.7151, 0.0487, 0.7979], ["La", 0.794, 0.514, 0.7955], ["Ca", 0.0082, 0.4273, 0.9756], ["La", 0.9859, 0.4284, 0.4979], ["O", 0.368, 0.8075, 0.2675], ["O", 0.3552, 0.2799, 0.8307], ["O", 0.9184, 0.0737, 0.8886], ["O", 0.8345, 0.1331, 0.6512], ["O", 0.8889, 0.2375, 0.4118], ["O", 0.6428, 0.0414, 0.2769], ["La", 0.9737, 0.9867, 0.0625], ["La", 0.2207, 0.9409, 0.2102], ["O", 0.3902, 0.7915, 0.6124], ["La", 0.7538, 0.8569, 0.253], ["O", 0.3527, 0.306, 0.5803], ["La", 0.7148, 0.2913, 0.6092], ["La", 0.4763, 0.3792, 0.1703], ["O", 0.5973, 0.9588, 0.6491], ["O", 0.8757, 0.3876, 0.6546], ["O", 0.6412, 0.6977, 0.7588], ["O", 0.1204, 0.3621, 0.3524]]}, "run_times": ["r²SCAN and HSE06 on the channel's crystal in our DFT code (4 atoms): 11 s on 16 vCPUs (Intel Xeon).", "melt, quench and vibrations of the glass with PET-MAD, 6 runs (93 atoms): 1,670 to 1,795 s each on 4 vCPUs (AMD EPYC).", "r²SCAN relaxation of the glass in our DFT code, 6 runs (93 atoms): 299 to 1,258 s each on 16 vCPUs (AMD EPYC, Intel Xeon).", "levels of the glass in our DFT code, once with HSE06 and twice with dielectric-dependent PBE0, 6 runs (93 atoms): 325 to 815 s each on 16 vCPUs (AMD EPYC, Intel Xeon).", "melt and quench of the insulator on the channel with PET-MAD, 10 runs (275 atoms): 1,062 to 3,047 s each on 16 vCPUs (AMD EPYC).", "r²SCAN relaxation of the stack in our DFT code, 10 runs (365 atoms): 482 to 2,438 s each on 16 vCPUs (AMD EPYC, Intel Xeon)."]}